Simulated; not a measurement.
{"formula": "Li4ZnBr6", "space_group": "Cc", "property": "band gap", "method": {"name": "HSE06, without phonons or spin–orbit coupling, but for the values that name the coupling", "program": "dft"}, "notes": ["The change that spin–orbit coupling makes to the gap is from HSE06 made self-consistent with it."], "caution": "The crystal's structure or ground state is in some doubt; see the notes after the results.", "values": {"band_gap_eV": 5.42, "gap_type": "direct", "valence_top_at": "Γ", "conduction_bottom_at": "Γ", "least_direct_gap_eV": 5.42, "band_gap_with_spin_orbit_eV": 5.26, "least_direct_gap_with_spin_orbit_eV": 5.26}, "structure": {"cell": {"a": 12.339, "b": 7.409, "c": 12.93, "beta": 107.5}, "sites": [["Li", "4a", 0, 0.0417, 0], ["Li", "4a", 0.1584, 0.2601, 0.3214], ["Li", "4a", 0.3186, 0.3318, 0.6677], ["Li", "4a", 0.3452, 0.1185, 0.965], ["Zn", "4a", 0.0849, 0.2272, 0.7388], ["Br", "4a", 0.1964, 0.0069, 0.1896], ["Br", "4a", 0.1352, 0.2432, 0.9292], ["Br", "4a", 0.137, 0.5045, 0.6724], ["Br", "4a", 0.335, 0.2228, 0.4831], ["Br", "4a", 0.3969, 0.3397, 0.1303], ["Br", "4a", 0.4641, 0.2803, 0.8574]], "relaxed_in": "r²SCAN+rVV10", "starting_structure": "a calculated one from the Alexandria database"}, "ground_state": {"method": "r²SCAN+rVV10", "program": "dft", "energy_above_hull_meV_per_atom": 43, "band_gap_eV": 4.74, "magnetic_order": "none"}, "notes_on_the_results": {"notes": ["The remaining notes are on the crystal's structure and ground state.", "The crystal's relaxation moved far from the starting structure."], "on_the_method": {"known_error": "In our tests on ten ionic halides to which it gave 4 to 6 eV, HSE06 was 1.1 to 2.6 eV narrower than the measured band gap."}}, "run_times": {"this_property": ["HSE06 single point with band energies, 2 runs (22 atoms, bands at 5 k-points): 25 s (9 k-points) and 47 s (15 k-points) on 16 vCPUs (Intel Xeon).", "r²SCAN+SOC single point with band energies (22 atoms, 15 k-points, with a search for the band edges over many further k-points): 30 s on 16 vCPUs (Intel Xeon).", "HSE06+SOC single point (22 atoms, 9 k-points): 1.8 min on 16 vCPUs (Intel Xeon).", "r²SCAN single point (22 atoms, 18 k-points): 19 s on 4 vCPUs (Intel Xeon).", "r²SCAN single point (22 atoms, 72 k-points): 17 s on 16 vCPUs (Intel Xeon).", "r²SCAN single point with band energies (22 atoms, 18 k-points, bands at 52 k-points): 12 s on 16 vCPUs (AMD EPYC).", "r²SCAN single point with band energies (22 atoms, 18 k-points, bands at 5 k-points): 19 s on 4 vCPUs (Intel Xeon).", "Together these used 67 vCPU-minutes."]}}